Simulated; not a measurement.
{"formula": "Ni2Rh5Pt", "space_group": "I4/mmm", "property": "orbital make-up of the electronic states", "method": {"name": "r²SCAN, with Löwdin's projections of the states", "program": "our DFT code", "known_error": "In our tests on 61 crystals, our DFT code and VASP agreed within 0.05 eV on a centre and 1 point on a share nine times in ten, but another choice of orbitals often changes a share by 10 to 60% of itself, and typically moves a centre by 0.1 eV, or by 0.3 for an early metal's d and 0.7 for a metal's p."}, "notes": ["Our DFT code projects the states on free atoms' orbitals, made orthogonal by Löwdin's method, and our own script averages over energy, so counts and shares are approximate.", "A shell's centre is the mean energy of the middle 80% of its filled states, over all its element's atoms, and its marks are the means around their 10% and 90% points. Its count includes its share of the bonds, so a formally empty shell has one too.", "Energies are from the Fermi level, and states are counted down to −12 eV. A shell may have gaps between its marks, so its centre is a mean and needn't be a level. Weight in a distant band can pull a mark far out, and the centre too.", "Densities of states are of both spins, and are converged to about 5%, except beside narrow peaks and in dips. Those at the Fermi level are averaged over about 0.1 eV, so beside a steep edge they take in its tail.", "The rest of the states lies in shells that aren't named, such as most elements' outer s, or in no orbital, as between the atoms. Most metals' empty p shells aren't projected on, so their neighbours' counts and shares take in part of that weight.", "These states are calculated without spin–orbit coupling, which would split Pt 5d.", "The remaining notes are on the crystal's structure and ground state.", "r²SCAN can give a metal moments that are too large, or that the real one lacks, and can choose the wrong order."], "values": {"filled_shells": {"Ni 3d": {"electrons_per_atom": 8.7, "centre_eV": -2.25, "lower_mark_eV": -4.4, "upper_mark_eV": -0.7}, "Rh 4d": {"electrons_per_atom": 8.2, "centre_eV": -2.96, "lower_mark_eV": -5.5, "upper_mark_eV": -0.6}, "Pt 5d": {"electrons_per_atom": 8.9, "centre_eV": -4.1, "lower_mark_eV": -6.0, "upper_mark_eV": -1.2}}, "states_at_the_fermi_level_per_eV_per_atom": 0.97, "mean_states_per_eV_per_atom_in_ranges_from_the_fermi_level": {"−1.5 to 0 eV": 1.48, "−0.3 to 0 eV": 0.99, "0 to 0.3 eV": 1.07, "0 to 1.5 eV": 0.9}, "shares_at_the_fermi_level_percent": {"Rh 4d": 66, "Ni 3d": 20, "Pt 5d": 8, "the rest": 6}, "states_at_the_fermi_level_per_eV_per_atom_of_its_element": {"Ni 3d": 0.77, "Rh 4d": 1.01, "Pt 5d": 0.62}}, "structure": {"cell": {"a": 5.312, "c": 7.563}, "sites": [["Ni", "4c", 0, 0.5, 0], ["Rh", "2a", 0, 0, 0], ["Rh", "8f", 0.25, 0.25, 0.25], ["Pt", "2b", 0, 0, 0.5]], "relaxed_in": "r²SCAN", "starting_structure": "a calculated one from the Alexandria database"}, "ground_state": {"method": "r²SCAN", "program": "our DFT code", "energy_above_hull_meV_per_atom": 34, "magnetic_order": "ferromagnetic"}, "notes_on_the_results": {"notes": ["Within 1.5 eV of the Fermi level the density of states, per eV and atom and averaged over about 0.1 eV, is highest (2.07) at −0.80 eV. Within 1.5 eV of the Fermi level it is lowest (0.37) at the upper end of that range."]}, "run_times": {"this_property": ["Our DFT code, r²SCAN single point with density of states (8 atoms, 9×9×9 k-mesh, 17×17×17 k-mesh for the density of states, spin-polarised): 45 s on 16 vCPUs (Intel Xeon)."]}}